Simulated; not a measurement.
{"formula": "InNbF6", "space_group": "Fm-3m", "property": "lattice thermal conductivity", "of": {"temperature_K": 300}, "method": {"name": "harmonic phonons by finite displacements in r²SCAN", "program": "Our DFT code for the forces and phonopy 4.13 for the interpolation, with our own scripts for the force constants and sums", "known_error": "In our tests of r²SCAN, 11 of 136 crystals with a measured structure had an imaginary mode, and in 7 crystals whose lowest mode was at 20i to 73i cm⁻¹, VASP's lay within 9 cm⁻¹ of it."}, "notes": ["The remaining notes are on the crystal's structure and ground state.", "The gap of a halide in r²SCAN is typically 25 to 35% too narrow, by our tests."], "values": {"conductivity_W_per_m_K": null}, "structure": {"cell": {"a": 9.357}, "sites": [["In", "4a", 0, 0, 0], ["Nb", "4b", 0.5, 0.5, 0.5], ["F", "24e", 0.2963, 0, 0]], "relaxed_in": "r²SCAN", "starting_structure": "a calculated one from the Alexandria database"}, "ground_state": {"method": "r²SCAN", "program": "our DFT code", "energy_above_hull_meV_per_atom": 32, "magnetic_order": "none"}, "notes_on_the_results": {"notes": ["No conductivity was calculated, since the Boltzmann equation needs every phonon to be real.", "There are imaginary modes at 8 of the 8 wavevectors that were calculated. The lowest calculated mode is 31i cm⁻¹ at X. It has 60% of its kinetic energy on F and 39% on Nb, and moves the atoms mostly along the wavevector. F moves furthest. So the crystal would distort at 0 K, unless zero-point motion prevents it. Heat can make such a structure stable, which harmonic phonons can't show.", "The remaining notes are on the crystal's structure and ground state.", "The crystal lies 32 meV per atom above another structure of this formula, one from our own calculations in space group P2/c."]}, "run_times": {"this_property": ["Our DFT code, r²SCAN single point, 12 runs: from 7 s (8 atoms, 4×4×4 k-mesh) to 46 s (16 atoms, 32 k-points) on 4 vCPUs (Intel Xeon), summing to 5.7 min.", "Our DFT code, r²SCAN single point, 20 runs (32 atoms, 16 k-points): 11 to 29 s each on 16 vCPUs, summing to 6.0 min.", "Our DFT code, r²SCAN DFPT permittivity and Born charges with their ground state (8 atoms, 4×4×4 k-mesh, further k-points of its own for the field's response): 22 s on 4 vCPUs (Intel Xeon).", "phonopy, phonon spectrum and thermal properties from given force constants (8 atoms): 2 s on 4 vCPUs (AMD EPYC).", "phonopy, phonon density of states from given force constants (8 atoms): 4 s on 4 vCPUs (AMD EPYC).", "Together these used 2.0 vCPU-hours."]}}